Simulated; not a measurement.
{"formula": "YMnGa", "space_group": "Pnma", "property": "relaxed structure and formation energy", "method": {"name": "r²SCAN", "program": "dft", "known_error": "On magnetic metals in our tests, it missed measured formation enthalpies by 0.08 eV per atom and volumes by 2% on average. Its competing phases and elements may have used any of our builds. Put on one zero, their energies agreed within 0.13 meV per atom in nine of ten, but about one magnetic run in fifty ended in another state."}, "notes": ["A learned potential took the relaxation's first steps, and DFT finished it. No distortion of lower symmetry was looked for, except any that an order of spins or orbitals brings, so the crystal may be unstable against one.", "The hull is built from a list of measured and predicted phases of these elements, in the same method. Most of those were relaxed by a learned potential and then loosely by DFT, which in a few left the potential's cell as it was.", "In our tests the cohesive energies of 22 transition metals missed by 0.4 eV per atom on average, and a compound carries its elements' errors in proportion.", "The states at the Fermi level are averaged over about 0.1 eV.", "The formation energy is relative to hcp Y (ferromagnetic in r²SCAN, unlike the real metal; the moments lower that metal by about 40 meV per Y atom), antiferromagnetic δ-Mn (lower in r²SCAN than its usual form) and α-Ga.", "A non-collinear magnetic order, of which none was calculated, may be lower.", "r²SCAN can give a metal moments that are too large, or that the real one lacks, and can choose the wrong order.", "r²SCAN's large moments on Mn made several metals' volumes over 5% too large in our tests."], "structure": {"cell": {"a": 7.133, "b": 4.392, "c": 7.859}, "sites": [["Y", "4c", 0.0069, 0.25, 0.1971], ["Mn", "4c", 0.1616, 0.25, 0.5697], ["Ga", "4c", 0.2818, 0.25, 0.8989]], "relaxed_in": "r²SCAN", "before_relaxation": {"source": "a guess, made by putting other elements into another crystal's structure, and relaxing or resizing it with learned potentials", "space_group": "Pnma", "cell": {"a": 7.228, "b": 4.459, "c": 7.655}, "sites": [["Y", "4c", 0.0056, 0.25, 0.1933], ["Mn", "4c", 0.1711, 0.25, 0.5783], ["Ga", "4c", 0.294, 0.25, 0.9055]]}}, "values": {"formation_energy_eV_per_atom": -0.51, "energy_above_hull_meV_per_atom": 8, "cohesive_energy_eV_per_atom": 3.91, "band_gap_eV": 0.0, "states_at_fermi_level_per_eV_per_atom": 0.31, "unenhanced_sommerfeld_coefficient_mJ_per_K2_per_mol_of_atoms": 0.73, "density_g_per_cm3": 5.76, "volume_Å3_per_atom": 20.52, "magnetic_order": "antiferromagnetic", "kind_of_order_is_decided_in_this_method": true, "net_moment_μB_per_formula_unit": 0.0, "dimensions_of_bonding": 3, "is_polar": false, "nearest_neighbours_Å": {"Mn–Ga": 2.61, "Y–Ga": 3.06}, "neighbours": {"Y": "5 Ga (1 at 3.06 and 4 at 3.10 Å), 6 Mn at 3.10 to 3.38 Å and 2 Y at 3.66 Å [1 more Ga at 3.56 Å]", "Mn": "4 Ga (2 at 2.61 and 2 at 2.72 Å), 6 Y at 3.10 to 3.38 Å and 2 Mn at 3.37 Å", "Ga": "4 Mn (2 at 2.61 and 2 at 2.72 Å) and 5 Y (1 at 3.06 and 4 at 3.10 Å)"}, "lowest_mixture_of_other_formulas": [{"formula": "YGa", "space_group": "Cmcm", "share_of_atoms": 0.667, "formation_energy_eV_per_atom": -0.764, "structure_is_from": "the Materials Project"}, {"formula": "Mn", "share_of_atoms": 0.333}], "energy_above_that_mixture_meV_per_atom": 0}, "notes_on_the_results": {"notes": ["The crystal lies 8 meV per atom above another structure of this formula, one from our own calculations in space group P-62m. That structure has a formation energy of −0.518 eV per atom and 20.6 Å³ per atom, and is listed with 9 atoms in its primitive cell. On its own mesh of k-points, that structure's gap is zero in r²SCAN."]}, "run_times": {"relaxation_and_ground_state": ["The learned potential PET-OMat, first guess at the structure, which DFT may not use (12 atoms): 9 s on 4 vCPUs (AMD EPYC).", "r²SCAN single point, 6 runs (12 atoms, spin-polarised): from 27 s (54 k-points) to 52 s (144 k-points, light settings) on 4 vCPUs (Intel Xeon), summing to 3.9 min.", "r²SCAN single point, 11 runs (spin-polarised): from 10 s (12 atoms, 144 k-points, light settings) to 36 s (12 atoms, 360 k-points) on 16 vCPUs, summing to 3.9 min.", "r²SCAN relaxation, 3 runs (spin-polarised): from 26 s (12 atoms, 160 k-points, 6 steps) to 63 s (24 atoms, 96 k-points, 7 steps) on 16 vCPUs (Intel Xeon), summing to 2.4 min.", "r²SCAN single point with band energies (12 atoms, 360 k-points, bands at 176 k-points, spin-polarised): 93 s on 16 vCPUs (Intel Xeon).", "Together these used 2.4 vCPU-hours."]}}